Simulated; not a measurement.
{"formula": "In2Te5", "space_group": "Cc", "property": "Seebeck coefficient against doping and temperature", "of": {"carriers": "electrons"}, "method": {"name": "Boltzmann equation at a constant relaxation time, on HSE06's bands with spin–orbit coupling, as our own script fitted them to its levels and r²SCAN's", "program": "The DFT code and BoltzTraP2 26.3.1", "known_error": "In our tests on 16 doped crystals with gaps under 1 eV in r²SCAN, it missed 66 measured coefficients by 20 μV/K in the median, and nine in ten by under 70. Our checks add no k-points between the lines that a note describes, so a value can occasionally be off by several times what they show, above all where many bands cross near an edge, as in a supercell."}, "notes": ["Each mass is that of one parabolic band with as many electrons and the same conductivity or Seebeck coefficient.", "The values without an axis are for grains of all orientations side by side. In so low a symmetry the axes are the conductivity's principal ones, which are found anew at each doping and temperature.", "While one sign of carrier conducts, the coefficient depends on how the relaxation time changes with energy, and not on its length. The second set of values has scattering in proportion to the density of states, which in doped crystals missed measurements by more, nearly always falling short, and sometimes had the wrong sign.", "The highest power factor is sought among the dopings of 10¹⁷ to 10²¹ per cm³ that give the coefficient the carriers' own sign, and leave the Fermi level within 0.5 eV of the gap.", "Doping only moves the Fermi level in the static crystal's bands, which is crude at 10²¹ per cm³. Phonon drag and polarons are left out, and whether the crystal can be so doped or so heated isn't calculated.", "The remaining notes are on the crystal's structure and ground state.", "Without spin–orbit coupling, a narrow gap in r²SCAN+rVV10 of a compound of Sb, Te, Hg or Tl can be too wide as well as too narrow."], "values": {"net_doping_per_cm3": [1e+18, 1e+19, 1e+20, 1e+21], "seebeck_coefficient_microvolt_per_K": {"300 K": [-418, -232, -90, -17], "600 K": [-527, -332, -155, -48], "900 K": [-584, -392, -205, -79]}, "seebeck_coefficient_with_scattering_by_density_of_states_microvolt_per_K": {"300 K": [-340, -155, -39, 23], "600 K": [-447, -253, -91, 24], "900 K": [-509, -314, -133, 9]}, "seebeck_coefficient_by_axis_microvolt_per_K": {"best conducting": {"300 K": [-420, -235, -97, -14], "600 K": [-532, -337, -158, -38], "900 K": [-586, -392, -203, -66]}, "second": {"300 K": [-406, -218, -66, -28], "600 K": [-505, -310, -137, -67], "900 K": [-565, -376, -194, -104]}, "third": {"300 K": [-432, -243, -91, -17], "600 K": [-540, -345, -169, -65], "900 K": [-609, -414, -230, -103]}}, "conductivity_over_relaxation_time_1e18_per_ohm_m_s": {"300 K": [0.08, 0.78, 6.5, 30], "600 K": [0.066, 0.65, 5.8, 30], "900 K": [0.055, 0.54, 4.9, 28]}, "conductivity_over_relaxation_time_by_axis_1e18_per_ohm_m_s": {"best conducting": {"300 K": [0.16, 1.5, 13, 61], "600 K": [0.13, 1.3, 12, 59], "900 K": [0.11, 1.1, 10, 55]}, "second": {"300 K": [0.061, 0.59, 3.9, 17], "600 K": [0.044, 0.42, 3.3, 15], "900 K": [0.033, 0.32, 2.8, 15]}, "third": {"300 K": [0.024, 0.24, 2.2, 13], "600 K": [0.022, 0.22, 2.0, 15], "900 K": [0.02, 0.19, 1.9, 14]}}, "undoped_seebeck_coefficient_microvolt_per_K": {"600 K": -238, "900 K": -191}, "undoped_seebeck_coefficient_with_scattering_by_density_of_states_microvolt_per_K": {"600 K": -810, "900 K": -557}, "undoped_seebeck_coefficient_by_axis_microvolt_per_K": {"best conducting": {"600 K": -304, "900 K": -266}, "second": {"600 K": null, "900 K": null}, "third": {"600 K": -567, "900 K": -423}}, "undoped_conductivity_over_relaxation_time_1e18_per_ohm_m_s": {"600 K": 5.7e-05, "900 K": 0.0053}, "undoped_conductivity_over_relaxation_time_by_axis_1e18_per_ohm_m_s": {"best conducting": {"600 K": 0.00011, "900 K": 0.01}, "second": {"600 K": 4.7e-05, "900 K": 0.0042}, "third": {"600 K": 1.5e-05, "900 K": 0.0016}}, "undoped_carriers_of_each_sign_per_cm3": {"600 K": 530000000000000.0, "900 K": 6.2e+16}, "fermi_level_above_the_conduction_band_bottom_eV": {"300 K": [-0.06, 0.01, 0.12, 0.39], "600 K": [-0.18, -0.06, 0.09, 0.37], "900 K": [-0.34, -0.16, 0.04, 0.34]}, "conductivity_mass_in_electron_masses": {"300 K": [0.35, 0.36, 0.43, 0.93], "600 K": [0.43, 0.43, 0.49, 0.94], "900 K": [0.52, 0.52, 0.57, 0.99]}, "seebeck_mass_in_electron_masses": {"300 K": [0.55, 0.58, 0.69, 0.57], "600 K": [0.65, 0.66, 0.69, 0.8], "900 K": [0.7, 0.7, 0.72, 0.91]}, "highest_power_factor_over_relaxation_time_1e10_W_per_m_K2_s": {"300 K": 5.7, "600 K": 14, "900 K": 22}, "doping_at_that_power_factor_per_cm3": {"300 K": 5e+19, "600 K": 1e+20, "900 K": 2e+20}, "seebeck_coefficient_at_that_power_factor_microvolt_per_K": {"300 K": -128, "600 K": -150, "900 K": -161}, "gap_of_these_bands_eV": 1.22}, "structure": {"cell": {"a": 4.333, "b": 16.617, "c": 13.64, "beta": 91.17}, "sites": [["In", "4a", 0, 0.0026, 0], ["In", "4a", 0.0111, 0.3845, 0.1692], ["Te", "4a", 0.0116, 0.0102, 0.7115], ["Te", "4a", 0.024, 0.3065, 0.5897], ["Te", "4a", 0.4674, 0.3408, 0.4366], ["Te", "4a", 0.4879, 0.2701, 0.7404], ["Te", "4a", 0.4957, 0.1026, 0.458]], "relaxed_in": "r²SCAN+rVV10", "starting_structure": "a calculated one from the Materials Project"}, "ground_state": {"method": "r²SCAN+rVV10", "program": "dft", "energy_above_hull_meV_per_atom": 0, "magnetic_order": "none"}, "notes_on_the_results": {"notes": ["The bands are r²SCAN's, corrected by a fit to HSE06's own levels at 48 k-points. Near the edges the fit misses a point that is left out of it by about 7 meV, on average.", "The bands have a gap of 1.22 eV, against a gap of 0.97 eV in r²SCAN with spin–orbit coupling.", "The sums count the calculated bands' states within 1.2 eV of the band edges, with BoltzTraP2's limit on the Fermi function's argument (fd._FD_XMAX) set to 60. For the second set, our script finds the mean squared velocity at each energy in bins of 0.005 meV, on up to eight randomly shifted k-meshes.", "BoltzTraP2 interpolated the bands from 3,403 k-points that symmetry leaves distinct, and misses further points near the edges by about 2 meV. The crystal's lattice planes lie up to 13.6 Å apart, so each k-point near a band edge was put on a line of 16 across the zone, at right angles to those planes. As a check, the sums were repeated with lines of half as many, and with a Fourier series that is smoother from one line to the next, each time with other random shifts. That changes the given tables of Seebeck coefficients and conductivities by 5% or less, with a coefficient's size taken as at least 86 μV/K and at most 500. Any that it changes by over 5%, or doesn't give, is null, as is an axis's coefficient wherever its conductivity is. So is any mass or power factor that rests on one, or itself changes by over 10%, or whose best doping isn't settled.", "The undoped values hang on the gap, and the coefficient above all on the assumption that electrons and holes have the same relaxation time. At 600 and 900 K they hold only for a perfect crystal, since a real one's defects can outnumber so few carriers. At 300 K so few carriers cross the gap that they aren't given."]}, "run_times": {"this_property": ["r²SCAN single point (14 atoms, 24 k-points): 15 s on 4 vCPUs (AMD EPYC).", "r²SCAN single point (14 atoms, 96 k-points): 16 s on 16 vCPUs (AMD EPYC).", "r²SCAN single point with band energies, 3 runs (14 atoms, 24 k-points): from 15 s (bands at 51 k-points) to 18 s (bands at 67 k-points) on 16 vCPUs (AMD EPYC), summing to 50 s.", "r²SCAN+SOC single point with band energies, 51 runs (14 atoms, 24 k-points): from 23 s (bands at 5 k-points) to 14 min (bands at 73 k-points) on 16 vCPUs, summing to 3.1 h.", "Gaussian-process model of a hybrid's correction to the bands, 4 runs: 2 to 6 s each on 4 vCPUs (AMD EPYC), summing to 16 s.", "HSE06+SOC single point with band energies, 7 runs (14 atoms, 12 k-points, bands at 6 k-points, light settings): 3.9 to 6.3 min each on 32 vCPUs (AMD EPYC), summing to 33 min.", "BoltzTraP2, band interpolation and Boltzmann transport (14 atoms, 30 bands, 3,403 irreducible k-points): 2.5 min on 16 vCPUs (AMD EPYC).", "BoltzTraP2, band interpolation and Boltzmann transport, 2 runs (14 atoms, 30 bands): 1.9 min (1,710 irreducible k-points) and 2.4 min (3,403 irreducible k-points) on 4 vCPUs (AMD EPYC).", "Together these used 68 vCPU-hours."]}}